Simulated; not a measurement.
{"formula": "Ag3Br4", "space_group": "I4_1/amd", "property": "plasma frequency and Fermi velocity", "method": {"name": "r²SCAN+rVV10", "program": "The DFT code and BoltzTraP2 26.3.1", "known_error": "In our tests on 28 metals, its plasma frequencies missed the measured ones by 13% in the median and were mostly too high, most of all in the magnets Fe and FeSn, at 1.7 and 2.6 times the measured."}, "notes": ["BoltzTraP2 interpolated the bands from 254 irreducible k-points. The sums over the Fermi surface are at 300 K, without spin–orbit coupling. The plasma frequency is Drude's, unscreened. All electrons are taken to have one mean free path λ, which isn't calculated. Correlations that make electrons heavier are left out."], "caution": "The crystal's structure or ground state is in some doubt; see the notes after the results.", "values": {"plasma_frequency_eV": 1.92, "rms_fermi_velocity_1e5_m_per_s": 2.33, "resistivity_times_mean_free_path_1e-16_ohm_m2": 32.0, "lowest_plasma_frequency_eV": 0.49, "highest_plasma_frequency_eV": 2.33, "resistivity_times_mean_free_path_along_best_axis_1e-16_ohm_m2": 21.9, "resistivity_times_mean_free_path_along_worst_axis_1e-16_ohm_m2": 405}, "structure": {"origin_choice": 2, "cell": {"a": 7.735, "c": 12.714}, "sites": [["Ag", "4a", 0, 0.75, 0.125], ["Ag", "8d", 0, 0, 0.5], ["Br", "16h", 0, 0.0069, 0.2608]], "relaxed_in": "r²SCAN+rVV10", "starting_structure": "a calculated one from the Open Quantum Materials Database"}, "ground_state": {"method": "r²SCAN+rVV10", "program": "dft", "energy_above_hull_meV_per_atom": 32, "magnetic_order": "none"}, "notes_on_the_results": {"notes": ["The plasma frequency is 2.33 eV in the ab plane and 0.49 along c, with a root mean square of 1.92. On their own k-mesh, these sums have 0.71 states per eV and atom at the Fermi level.", "The resistivity times λ is 21.9 × 10⁻¹⁶ Ω m² in the ab plane and 405 along c, with a harmonic mean of 32.0.", "The remaining notes are on the crystal's structure and ground state.", "The crystal's relaxation began in space group Imma with 14 atoms in the primitive cell, and ended within 0.03 Å of the higher symmetry of space group I4_1/amd.", "The crystal lies 32 meV per atom above another structure of this formula, one built by analogy with a form of Ag₃Br₂F₂, in space group C2/m.", "By the formula's charges, there are holes on its Ag or its anions, which r²SCAN+rVV10 may spread too far. So the real crystal may have moments or a gap, as most other salts with such holes do in our calculations."]}, "run_times": {"this_property": ["r²SCAN+rVV10 single point with band energies, 5 runs (14 atoms, 5×5×5 k-mesh): from 11 s (bands at 320 k-points) to 27 s (bands at 254 k-points) on 16 vCPUs, summing to 1.8 min.", "BoltzTraP2, band interpolation and Boltzmann transport, 3 runs (14 atoms, 7 bands): from 3 s (40 irreducible k-points) to 3 s (254 irreducible k-points) on 4 vCPUs (AMD EPYC), summing to 9 s.", "Together these used 29 vCPU-minutes."]}}